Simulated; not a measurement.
{"film": "amorphous InGaZnO₄ of low density (5.24 g/cm³)", "defect": "one added H", "method": "Plane-wave PAW DFT in VASP 6.6.1, with the potentials In_d, Ga_d_GW, Zn, O and H, at 450 eV, in a periodic amorphous cell of about 72 metal atoms, made self-consistent at the one k-point (¼, ¼, ¼). Each run begins with a rough one in PBEsol, which in a charged cell gives a BRMIX warning, as it starts from neutral atoms. Every run is a single point at a structure that r²SCAN relaxed in our DFT code, in a cell that a learned potential had quenched. A defect's structure is a minimum from a search about one site. It needn't be the lowest there, nor its charge the stable one. The cell has one defect for about 100 O, and a uniform background cancels any charge. Its O are matched to the perfect film's by the least movement, which also names any vacant site, and a distance from the defect is from the nearest of that site and its H. r²SCAN and LAK are meta-GGAs, and HSE06 is a screened hybrid. A quadrupole coupling, as NMR sees it, is C_Q = eQV_zz/h, where V_zz is the largest principal value in size of the electric field gradient at the nucleus, with the atoms at rest and no spin. η is that tensor's asymmetry, from 0 to 1, and near 1 the sign of C_Q means little. Q is 2.85783 for ²H, −25.58 for ¹⁷O, 772 for ¹¹⁵In, 107 for ⁷¹Ga and 122 for ⁶⁷Zn, in mb (Pyykkö, Mol. Phys. 116, 1328, 2018), the last good to 8%. The cores are frozen, so their polarisation is left out. The atoms described are any H, any hydroxyl's O, the nearest metal to any H on metal and, where electrons are trapped, the nearby metal or pair of metals whose spheres gain most s electrons in r²SCAN. Beside an H, those must also match the metals that hold the electrons in our DFT code. If that leaves no O or no metal, the most changed one is added, which is that within 4 Å whose 1s level the defect moves most, up or down. In, Ga and Zn count as bonded to O within 2.65, 2.35 and 2.5 Å, and to H within 2.45, 2.2 and 2.25, and H to O within 1.3.", "film's_making": "The film is modelled by 8 cubic, periodic and stoichiometric cells of 168 atoms, with no surface and no hydrogen of their own. A learned potential cooled each from a melt, at 10 K/ps from 1,900 to 700 K, in a swollen box that it then released, which left it less dense, with wider voids. r²SCAN relaxed the cells to zero pressure, though a cube keeps a shear stress of about 1 GPa, and aged them: it put a vacancy (neutral, and +2) or a proton at each O, or a hydride beside each metal atom, relaxed, undid that and relaxed again, and kept any form that was over 0.04 eV lower with no O–O or metal–metal bond. A wider search can still find lower ones. A sputtered or ALD film isn't made so, and its structure may differ.", "known_errors": "Against PySCF's r²SCAN with all electrons in 11 small molecules, the gradients at In, Ga and Zn were on average 10 to 12% too small with the usual potentials, and 2 to 4% with semicore ones, which free the next s and p shells. With either they were about 4% too small at O, and 3% too large at H. In four cells of amorphous InGaZnO₄, semicore potentials raised In's by 10%, Ga's by 9% and Zn's by 4%. No value here is corrected for that. In five defects' cells with the usual potentials, a cutoff of 600 eV or four k-points moved an element's in r²SCAN by under 1% on average. No larger cell was tried, and no second code has repeated a film.", "lab_check": "Against seven measured couplings of Zn, Ga and O in crystalline oxides and hydroxides, r²SCAN's median miss was 20%, which misses our bar of 15%, LAK's 20% and HSE06's 18%. r²SCAN's were 20 to 26% too small at three Ga, 43% at the one Zn, and up to 17% too large at three O. With semicore potentials, which we tried afterwards, its median miss was 18%. We found none at In or H, or in a film.", "series": "Quadrupole couplings: added H atoms in amorphous InGaZnO₄ of low density (5.24 g/cm³)", "cell": {"name": "cell 8, site 117, from a later search", "atoms_with_no_defect": "In24 Ga24 Zn24 O96", "side_Å": 13.34, "film's_density_g/cm³": 5.24}, "charge": "+1", "hydrogen_is": "a hydroxyl", "atoms_within_4_Å_of_the_defect_or_described_below,_by_their_numbers_in_this_cell,_xyz_in_Å": "H 168: 0.00 0.00 0.00; O 135: -0.59 -0.06 -0.76; O 130: 1.68 0.24 1.58; Zn 62: 0.27 -0.40 -2.43; Zn 65: -2.20 -1.17 -0.66; O 157: -1.07 -0.40 2.52; O 133: -1.50 -2.60 0.67; Ga 24: -0.82 -2.20 2.33; Zn 58: -2.74 0.32 2.00; In 21: 0.50 0.68 3.31; Ga 31: 2.74 1.78 1.72; O 117: 1.63 0.50 -3.31; O 107: -2.96 1.97 1.13; O 77: -0.55 -2.01 -3.09; O 149: -3.85 -0.61 0.47; O 79: 0.89 -2.54 2.88; Zn 61: 3.08 -0.89 2.30; O 154: -2.94 -1.00 -2.45", "about_this_form": ["The film doesn't go back once this defect is undone, so its changes include a lasting rearrangement."], "nuclei": [{"nucleus": "²H of atom 168", "is": "a hydroxyl's H", "neighbours_(and_how_many_O_each_metal_has)": "nearest O at 0.968 and 2.32 Å; its O has Zn at 1.91 Å (3 O), Zn at 1.95 Å (4 O)", "C_Q_MHz": {"r²SCAN": 0.289, "LAK": 0.29, "HSE06": 0.291}, "η": {"r²SCAN": 0.06, "LAK": 0.06, "HSE06": 0.05}}, {"nucleus": "¹⁷O of atom 135", "is": "a hydroxyl's O", "neighbours_(and_how_many_O_each_metal_has)": "Zn at 1.91 Å (3 O), Zn at 1.95 Å (4 O); H at 0.968 Å", "from_the_defect_Å": 0.97, "in_the_perfect_film": "Zn at 1.87 Å (3 O), Zn at 1.92 Å (4 O), Zn at 1.92 Å (4 O)", "moved_from_there_Å": 0.58, "in_the_perfect_film_in_r²SCAN": {"C_Q_MHz": 3.07, "η": 0.2}, "C_Q_MHz": {"r²SCAN": -6.67, "LAK": -6.68, "HSE06": -6.78}, "η": {"r²SCAN": 0.97, "LAK": 0.88, "HSE06": 0.96}}, {"nucleus": "⁶⁷Zn of atom 65", "is": "the most changed metal within 4 Å", "neighbours": "O at 1.94, 1.95, 2.08 and 2.08 Å; nearest metal Zn at 3.09 Å", "from_the_defect_Å": 2.57, "in_the_perfect_film": "O at 1.92, 2.03, 2.06 and 2.16 Å; nearest metal Zn at 2.83 Å", "moved_from_there_Å": 0.05, "in_the_perfect_film_in_r²SCAN": {"C_Q_MHz": -19.7, "η": 0.93}, "C_Q_MHz": {"r²SCAN": 24.2, "LAK": 24.5, "HSE06": 24.4}, "η": {"r²SCAN": 0.41, "LAK": 0.41, "HSE06": 0.43}}], "other_atoms_within_4_Å": {"columns": "the atom (and its neighbours), its distance from the defect in Å, C_Q in MHz in the perfect film in r²SCAN, the same here in r²SCAN, LAK and HSE06, and η here in r²SCAN", "rows": ["O 130 (InGaZn) 2.32 3.12 2.36 2.21 2.36 0.82", "Zn 62 (3 O) 2.48 53.1 55.3 55.9 55.7 0.31", "O 157 (InGaZn) 2.77 5.85 5.52 5.10 5.74 0.21", "O 133 (Ga2Zn) 3.08 5.80 5.74 5.28 5.92 0.47", "Ga 24 (4 O) 3.31 11.2 11.3 11.4 11.9 0.77", "Zn 58 (4 O) 3.41 26.8 29.2 29.6 29.5 0.57", "In 21 (5 O) 3.42 243 212 209 223 0.83", "Ga 31 (4 O) 3.69 -31.5 -30.0 -30.0 -31.6 0.48", "O 117 (InZn2) 3.72 5.27 5.09 4.52 5.33 0.41", "O 107 (In2Zn) 3.72 5.48 5.36 4.75 5.66 0.90", "O 77 (InGaZn) 3.73 5.25 5.33 4.94 5.58 0.63", "O 149 (InGaZn2) 3.93 -3.17 -3.16 -3.04 -3.30 0.98", "O 79 (InGaZn) 3.94 4.98 4.78 4.53 4.95 0.62", "Zn 61 (4 O) 3.95 -20.7 -22.2 -22.4 -23.3 0.28", "O 154 (Ga2Zn, was Ga2Zn2) 3.95 -2.84 4.35 4.04 4.55 0.87"]}, "run_times": ["r²SCAN ground state, with core levels and field gradients, in VASP, 2 runs (168 to 169 atoms): 552 to 573 s each on 16 vCPUs (AMD EPYC).", "LAK ground state, with core levels and field gradients, in VASP (169 atoms): 858 s on 16 vCPUs (AMD EPYC).", "HSE06 ground state, with core levels and field gradients, in VASP (169 atoms): 4,262 s on 16 vCPUs (AMD EPYC)."]}